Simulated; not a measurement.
{"title": "SiCl₂(g) → SiCl₂*, at two bonded surface atoms (bare Ge and bare Ge) on otherwise H-covered Si(110)", "sort": "addition to dangling bonds", "process": "epitaxy on Si from the vapour, or its doping, pretreatment or contamination", "equation": "SiCl₂(g) → SiCl₂*", "surface": "H-covered Si(110): unreconstructed. Each dangling bond bears H, except at the reacting site. The site is two bonded surface atoms (Ge and Ge), which are bare. What it costs to uncover a site isn't counted. In the equation, * marks a group on the surface.", "molecules": ["dichlorosilylene"], "series": [{"series": "addition to dangling bonds, as the face changes (reaction: SiCl₂(g) → SiCl₂*; crystal: Si; cover of the other sites: H; site's atoms: Ge and Ge)", "what_changes": "the face", "here": "(110), at two bonded surface atoms (bare Ge and bare Ge)"}, {"series": "addition to dangling bonds, as the reaction changes (crystal: Si; face: (110); cover of the other sites: H; at two bonded surface atoms (bare Ge and bare Ge))", "what_changes": "the reaction", "here": "SiCl₂(g) → SiCl₂*"}, {"series": "addition to dangling bonds, as the site's atoms change (reaction: SiCl₂(g) → SiCl₂*; crystal: Si; face: (110); cover of the other sites: H; site: two bonded surface atoms)", "what_changes": "the site's atoms", "here": "at two bonded surface atoms (bare Ge and bare Ge)"}], "method": {"slab": "The slab has 5 atomic layers, and was built at the bulk's r²SCAN+rVV10 lattice constants. Its lowest layer is held, as is the underside's ending of H. The top's reconstruction and cover were chosen, and weren't tested against others. For this record DFT relaxed all but the 24 held atoms of the slab's 82 (Ge₂Si₅₈H₂₂), in a periodic cell of 11.53 by 10.87 Å at 90° (1.25 nm²) that is 27.5 Å high.", "dft": "Plane-wave PAW DFT in our DFT code, with a cutoff of 510 eV (around which the plane waves fade out), a 2×2 mesh of k-points shifted from Γ by 0.5 and 0.5 of a step, Gaussian smearing of 0.02 eV and a dipole correction. Each gas is one molecule in a box, at the same cutoff. Structures were converged on r²SCAN+rVV10's own forces, to 0.03 eV/Å unless a doubt says otherwise, by our optimiser, in which a learned potential only chooses the next point. Each energy is then a single point with a search for lower electronic states, magnetic ones included. The values in HSE06-D3(BJ), rev-vdW-DF2 and RPBE are such single points on r²SCAN+rVV10's structures, and not those methods' own minima or saddles. RPBE has no dispersion term, so can put a state that dispersion binds, as it does a large adsorbed molecule, far too high.", "search": "Paths were searched with the potential PET-MAD (PET-MAD-S 1.6, learned from r²SCAN without spin), with D3(BJ) added. From 1 choice of reacting atoms it relaxed 284 poses with the bonds half made, tried to climb from 2 of them to saddles, and drove the bonds from 30 other starts, and found 31 paths, repeats included. One of the lowest paths was then tried in DFT. A lower path, or another reaction altogether, may exist. Any barrier between the gas and the path's start wasn't searched for in DFT.", "clusters": "A value “on a cluster” is the slab's in HSE06-D3(BJ), plus the named method's less HSE06-D3(BJ)'s on H12Cl2Ge2Si5, which is cut from each structure around the reacting atoms, with H on its 10 cut bonds. A gas is its own cluster. Those runs are our DFT code's, all-electron and scalar-relativistic, with the functionals in x2c-TZVPPall with added diffuse functions, and with no counterpoise correction. CCSD(T) is on restricted Hartree–Fock orbitals, with a frozen core and frozen natural orbitals, in x2c-TZVPPall, and MP2 adds the step to x2c-QZVPPall with diffuse functions, without extrapolating. Whatever the cluster leaves out, such as most of a molecule's binding by dispersion, stays the hybrid's. As a test of the cut, the change from r²SCAN+rVV10 to HSE06-D3(BJ) in the reaction energy differs by 0.07 eV between cluster and slab, or 4% of that value.", "zero_point_terms": "They are harmonic, from the vibrations of 11 atoms at and around the reacting bonds, with all the others held. Each is for r²SCAN+rVV10's own states, and needn't suit a method whose value is between others.", "warnings": "The optimiser's points go through the program's interface for dynamics, which can warn of a trajectory's energy whenever the search jumps to an unrelated structure. A real change of electronic state at a given structure shows against its single point, and is then listed as a doubt."}, "known_errors": ["This sort of step missed our check against measurements. Against the measured activation energy of acetylene's sticking on Si(001), with zero-point terms added and the lowest of our mechanisms, r²SCAN+rVV10 was 0.50 eV too low (311% of its size). On the same structures the error was 0.48 eV (302%) in HSE06-D3(BJ), 0.41 eV (255%) in rev-vdW-DF2, 0.01 eV (6%) in RPBE. An apparent activation energy of sticking is only a rough measure of the saddle's energy from the gas.", "In 94 random steps of this kind, a second search with two to four times the tries found a path more than 0.1 eV lower, or one with no barrier, in 6, where barriers averaged 1.0 eV. Six slower ones hadn't ended, and neither search can find a mechanism that wasn't among its routes.", "On our structures, mostly of non-metals, VASP's single points repeated 133 of r²SCAN+rVV10's barriers to 0.008 eV on average (1% of their mean size), and 159 reaction energies to 0.012 eV (1%). A finer k-mesh moved such values by under 0.01 eV on average (under 1%), and by 0.17 eV at most.", "Energies are electronic ones, extrapolated to no smearing, with no zero-point, thermal or entropy terms and no spin–orbit coupling. They hold for this slab and coverage, and the slab's size wasn't varied for this case."], "reacting_bonds": {"site_and_mechanism": "the Si atom bridges the two sites", "bonds_to_form": ["Si83–Ge5", "Si83–Ge2"]}, "outcome": "No barrier was found along this path. DFT followed it downhill to the reacted state. It starts 0.25 eV below the reactants apart, with the gas's nearest atom 3.9 Å from one of the surface's.", "values": [{"quantity": "barrier from the path's start to its end", "definition": "No saddle was found, in r²SCAN+rVV10. The other methods didn't test that.", "eV": {"r²SCAN+rVV10": 0.0}}, {"quantity": "reaction energy", "definition": "The energy of the path's end less that of the reactants apart. It's negative where the step releases energy. The product is the minimum in which this path ends, and may not be the lowest.", "eV": {"r²SCAN+rVV10": -1.95, "CCSD(T) on a cluster": -1.87, "HSE06-D3(BJ)": -1.98, "rev-vdW-DF2": -1.43, "RPBE": -0.86, "ωB97M-V on a cluster": -1.65}, "agreement": "The slab's 3 methods with dispersion agree on the sign, and span 0.55 eV, or 28% of r²SCAN+rVV10's value. RPBE, without dispersion, has the same sign as r²SCAN+rVV10.", "zero_point_term_to_add_eV": {"r²SCAN+rVV10": 0.08}}], "notes": ["The first search's path had its top at -1.23 eV from the reactants apart in r²SCAN+rVV10, and a saddle at which none of the step's bonds was clearly changing. So the search was repeated from another seed. This record gives the second path. The first's last energy is -1.95 eV."], "states": {"about": "All of these are r²SCAN+rVV10's, unless a key names another method. An atom's number is its place in the cell, and a bonded neighbour is any atom within about 1.3 times the sum of the covalent radii, which at a saddle can be a mere contact. Energies count from the surface before the step, with any arriving gas far away. Stiff vibrations are the harmonic ones above 1300 cm⁻¹, of the atoms around the reacting bonds alone. Bader's charges are left out where their basins were doubtful, and on a slab with covalent bonds between like atoms, where their signs can mislead. Löwdin's are on another scale, and are too positive by the electrons that their orbitals miss, as their mean shows. A slab's gap and edges are those of the whole thin slab at its k-points, surface states and underside included, so they aren't the material's own. Those points omit Γ, so they can overstate even the slab's gap, and serve only to compare states. Where a molecule has no bound empty level, its LUMO is a state of its box. The dipole is the whole cell's, and is positive where its positive end is on top.", "in_order": [{"state": "the surface before the step", "is": "a minimum", "stiff_vibrations_per_cm": [2130, 2158], "bonded_neighbours_Å": {"Ge2": "Ge5 2.40, Si4 2.44, Si14 2.52", "Ge5": "Si3 2.38, Si17 2.38, Ge2 2.40"}, "loewdin_charges_e": {"Ge2": -0.13, "Ge5": 0.16, "mean of all atoms": 0.04}, "gap_eV": {"r²SCAN+rVV10": 1.15, "HSE06-D3(BJ)": 1.58}, "band_edges_from_the_vacuum_eV": {"r²SCAN+rVV10": {"highest_filled": -5.23, "lowest_empty": -4.08}, "HSE06-D3(BJ)": {"highest_filled": -5.43, "lowest_empty": -3.86}}, "dipole_e_Å": -0.05}, {"state": "the arriving gas", "is": "a molecule of SiCl₂", "bonded_neighbours_Å": {"Si83": "Cl84 2.08, Cl85 2.08"}, "loewdin_charges_e": {"Si83": 0.6, "mean of all atoms": 0.06}, "homo_lumo_gap_eV": {"r²SCAN+rVV10": 3.3, "HSE06-D3(BJ)": 4.12}}, {"state": "the path's start", "is": "no minimum, but the point from which DFT's free relaxation began, as the potential's search placed it", "energy_eV": -0.25, "lengths_Å": {"Si83–Ge5": 4.3, "Si83–Ge2": 3.94}}, {"state": "the path's end", "is": "a minimum", "energy_eV": -1.95, "lengths_Å": {"Si83–Ge5": 2.36, "Si83–Ge2": 2.37}, "stiff_vibrations_per_cm": [2187, 2188], "bonded_neighbours_Å": {"Ge2": "Si83 2.37, Si4 2.38, Si14 2.38, Ge5 2.49", "Ge5": "Si83 2.36, Si17 2.38, Si3 2.38, Ge2 2.49", "Si83": "Cl84 2.05, Cl85 2.05, Ge5 2.36, Ge2 2.37"}, "loewdin_charges_e": {"Ge2": -0.15, "Ge5": -0.15, "Si83": 0.76, "mean of all atoms": 0.04}, "gap_eV": {"r²SCAN+rVV10": 1.81, "HSE06-D3(BJ)": 2.23}, "dipole_e_Å": -0.18}]}, "structures": {"about": "Positions in Å of the reacting groups and the atoms that hold them, with the vacuum along +z. The slab is periodic in its plane, so two bonded atoms may be printed a cell apart. The minima and saddles are r²SCAN+rVV10's.", "the path's start": "Ge2 3.70 1.08 15.39; Si3 7.68 1.32 14.85; Si4 1.92 2.68 14.90; Ge5 5.56 2.36 14.56; Si14 3.90 0.07 13.08; Si17 5.74 4.11 12.95; Si83 5.37 1.99 18.84; Cl84 6.20 0.27 19.66; Cl85 3.83 2.38 20.19", "the path's end": "Ge2 3.77 1.33 14.91; Si3 7.73 1.31 14.82; Si4 1.87 2.76 14.83; Ge5 5.83 2.74 14.89; Si14 3.82 -0.09 13.00; Si17 5.79 4.17 12.99; Si83 4.81 2.06 16.91; Cl84 5.90 0.85 18.15; Cl85 3.73 3.31 18.13"}, "run_times": ["relaxations with the learned potential PET-MAD and D3(BJ) (82 atoms): 38 s on 8 vCPUs (Intel Xeon).", "search for the step's paths with the learned potential PET-MAD and D3(BJ), 2 runs (85 atoms): 1,035 to 1,087 s each on 16 vCPUs (AMD EPYC, Intel Xeon).", "r²SCAN+rVV10 relaxation in our DFT code, with the learned potential PET-MAD choosing the steps, 7 runs (82 to 85 atoms): 61 to 217 s each on 16 vCPUs (AMD EPYC, Intel Xeon).", "r²SCAN+rVV10 single point in our DFT code, with a search for lower electronic states, 12 runs (82 to 85 atoms): 78 to 183 s each on 16 vCPUs (AMD EPYC, Intel Xeon).", "r²SCAN+rVV10 relaxation of a molecule in our DFT code, with the learned potential PET-MAD choosing the steps (3 atoms): 15 s on 8 vCPUs (AMD EPYC).", "r²SCAN+rVV10 single point of a molecule in our DFT code, with a search for lower electronic states (3 atoms): 24 s on 8 vCPUs (AMD EPYC).", "r²SCAN+rVV10 search for saddles and their ends in our DFT code, with the learned potential PET-MAD choosing the steps, 2 runs (85 atoms): 160 to 1,668 s each on 16 vCPUs (AMD EPYC).", "rev-vdW-DF2 single point of a molecule in our DFT code, with a search for lower electronic states (3 atoms): 11 s on 8 vCPUs (AMD EPYC).", "RPBE single point of a molecule in our DFT code, with a search for lower electronic states (3 atoms): 6 s on 8 vCPUs (AMD EPYC).", "HSE06-D3(BJ) single point of a molecule in our DFT code, with a search for lower electronic states (3 atoms): 16 s on 8 vCPUs (AMD EPYC).", "rev-vdW-DF2 single point in our DFT code, with a search for lower electronic states, 2 runs (82 to 85 atoms): 45 to 66 s each on 16 vCPUs (AMD EPYC).", "RPBE single point in our DFT code, with a search for lower electronic states, 2 runs (82 to 85 atoms): 50 to 51 s each on 16 vCPUs (AMD EPYC, Intel Xeon).", "HSE06-D3(BJ) single point in our DFT code, with a search for lower electronic states, 2 runs (82 to 85 atoms): 18 to 22 s each on one H200.", "rev-vdW-DF2 single points on 3 structures in our DFT code, with a search for lower electronic states (85 atoms): 238 s on 16 vCPUs (AMD EPYC).", "RPBE single points on 3 structures in our DFT code, with a search for lower electronic states (85 atoms): 217 s on 16 vCPUs (Intel Xeon).", "HSE06-D3(BJ) single points on 3 structures in our DFT code, with a search for lower electronic states (85 atoms): 43 s on one H200.", "r²SCAN+rVV10 force constants by finite differences in our DFT code, 5 runs (82 to 85 atoms): 547 to 758 s each on 16 vCPUs (AMD EPYC, Intel Xeon).", "r²SCAN+rVV10 force constants by finite differences in our DFT code (3 atoms): 42 s on 8 vCPUs (AMD EPYC).", "single points of a molecule or a capped cluster in HSE06-D3(BJ), ωB97M-V, r²SCAN+rVV10, in a triple-zeta basis, in our DFT code, 3 runs (3 to 21 atoms): 6 to 38 s each on 8 vCPUs (AMD EPYC, Intel Xeon).", "CCSD(T) of a molecule or a capped cluster in a triple-zeta basis, with MP2 in a quadruple-zeta one, in our DFT code (18 atoms): 68 s on 16 vCPUs (AMD EPYC).", "CCSD(T) of a molecule or a capped cluster in a triple-zeta basis, with MP2 in a quadruple-zeta one, in our DFT code (3 atoms): 19 s on 8 vCPUs (Intel Xeon).", "CCSD(T) of a molecule or a capped cluster in a triple-zeta basis, with MP2 in a quadruple-zeta one, in our DFT code (21 atoms): 107 s on 32 vCPUs (AMD EPYC)."]}